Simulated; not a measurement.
{"formula": "Cr2Mn3Ga", "space_group": "P4/mmm", "property": "band gap", "method": {"name": "HSE06, without phonons or spin–orbit coupling", "program": "dft", "known_error": "In our tests HSE06 closed several narrow gaps, of up to 0.3 eV, and an optical one of 0.75 eV. A zero can also be false where the real crystal has a lower symmetry."}, "notes": ["The remaining notes are on the crystal's structure and ground state.", "r²SCAN puts the magnetic metals Cr, Fe and Co too low in energy beside many of their compounds, so one that has been made can seem unstable, most of all where that element is among its competing phases.", "r²SCAN can give a metal moments that are too large, or that the real one lacks, and can choose the wrong order.", "r²SCAN's large moments on Cr or Mn made several metals' volumes over 5% too large in our tests."], "values": {"band_gap_eV": 0.0}, "structure": {"cell": {"a": 3.097, "c": 8.985}, "sites": [["Cr", "2g", 0, 0, 0.1686], ["Mn", "1c", 0.5, 0.5, 0], ["Mn", "2h", 0.5, 0.5, 0.3296], ["Ga", "1b", 0, 0, 0.5]], "relaxed_in": "r²SCAN", "starting_structure": "a calculated one from the Alexandria database"}, "ground_state": {"method": "r²SCAN", "program": "dft", "energy_above_hull_meV_per_atom": 57, "band_gap_eV": 0.0, "magnetic_order": "ferrimagnetic"}, "notes_on_the_results": {"notes": ["Neither spin has a gap at the Fermi level in HSE06."]}, "run_times": {"this_property": ["HSE06 single point with band energies (6 atoms, 243 k-points, bands at 12 k-points, spin-polarised): 7.7 min on 16 vCPUs (AMD EPYC).", "HSE06 single point (6 atoms, 243 k-points, spin-polarised): 50 s on 16 vCPUs (AMD EPYC).", "Together these used 2.3 vCPU-hours."]}}